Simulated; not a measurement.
{"formula": "HfZr4N6", "space_group": "Cmcm", "property": "orbital make-up of the electronic states", "method": {"name": "r²SCAN, with Löwdin's projections of the states", "program": "our DFT code", "known_error": "In our tests on 61 crystals, our DFT code and VASP agreed within 0.05 eV on a centre and 1 point on a share nine times in ten, but another choice of orbitals often changes a share by 10 to 60% of itself, and typically moves a centre by 0.1 eV, or by 0.3 for an early metal's d and 0.7 for a metal's p."}, "notes": ["Our DFT code projects the states on free atoms' orbitals, made orthogonal by Löwdin's method, and our own script averages over energy, so counts and shares are approximate.", "A shell's centre is the mean energy of the middle 80% of its filled states, over all its element's atoms, and its marks are the means around their 10% and 90% points. Its count includes its share of the bonds, so a formally empty shell has one too.", "What a shell has below the lowest energy that is counted, as in the 2s bands of N, O and F, is left out, so its count can be short.", "Energies are from the Fermi level, and states are counted down to −12 eV. A shell may have gaps between its marks, so its centre is a mean and needn't be a level. Weight in a distant band can pull a mark far out, and the centre too.", "Densities of states are of both spins, and are converged to about 5%, except beside narrow peaks and in dips. Those at the Fermi level are averaged over about 0.1 eV, so beside a steep edge they take in its tail.", "The rest of the states lies in shells that aren't named, such as most elements' outer s, or in no orbital, as between the atoms. Most metals' empty p shells aren't projected on, so their neighbours' counts and shares take in part of that weight.", "These states are calculated without spin–orbit coupling, which would split Hf 5d."], "values": {"filled_shells": {"Hf 5d": {"electrons_per_atom": 2.0, "centre_eV": -4.74, "lower_mark_eV": -6.3, "upper_mark_eV": -2.5}, "Zr 4d": {"electrons_per_atom": 2.2, "centre_eV": -4.6, "lower_mark_eV": -6.5, "upper_mark_eV": -0.9}, "N 2p": {"electrons_per_atom": 4.2, "centre_eV": -4.58, "lower_mark_eV": -6.3, "upper_mark_eV": -2.8}}, "states_at_the_fermi_level_per_eV_per_atom": 0.24, "mean_states_per_eV_per_atom_in_ranges_from_the_fermi_level": {"−1.5 to 0 eV": 0.11, "−0.3 to 0 eV": 0.25, "0 to 0.3 eV": 0.26, "0 to 1.5 eV": 0.3}, "shares_at_the_fermi_level_percent": {"Zr 4d": 70, "N 2p": 20, "Hf 5d": 6, "the rest": 4}, "states_at_the_fermi_level_per_eV_per_atom_of_its_element": {"Hf 5d": 0.17, "Zr 4d": 0.47, "N 2p": 0.089}}, "structure": {"cell": {"a": 3.134, "b": 10.629, "c": 16.109}, "sites": [["Hf", "4c", 0, 0.1452, 0.25], ["Zr", "8f", 0, 0.1037, 0.6386], ["Zr", "8f", 0, 0.3654, 0.5471], ["N", "4a", 0, 0, 0], ["N", "4c", 0, 0.7897, 0.25], ["N", "8f", 0, 0.2711, 0.0855], ["N", "8f", 0, 0.4573, 0.6677]], "relaxed_in": "r²SCAN", "starting_structure": "a calculated one from the Alexandria database"}, "ground_state": {"method": "r²SCAN", "program": "our DFT code", "energy_above_hull_meV_per_atom": 39, "magnetic_order": "none"}, "notes_on_the_results": {"notes": ["Within 1.5 eV of the Fermi level the density of states, per eV and atom and averaged over about 0.1 eV, is highest (0.44) at the upper end of that range. Within 1.5 eV of the Fermi level it is lowest (0.033) at the lower end of that range."]}, "run_times": {"this_property": ["Our DFT code, r²SCAN single point with density of states (22 atoms, 432 k-points, 1,936-point k-mesh for the density of states): 1.8 min on 16 vCPUs (AMD EPYC)."]}}